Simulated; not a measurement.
{"formula": "Sr2Zn3Ga5", "space_group": "Ibam", "property": "plasma frequency and Fermi velocity", "method": {"name": "r²SCAN", "program": "The DFT code and BoltzTraP2 26.3.1", "known_error": "In our tests on 28 metals, its plasma frequencies missed the measured ones by 13% in the median and were mostly too high, most of all in the magnets Fe and FeSn, at 1.7 and 2.6 times the measured."}, "notes": ["BoltzTraP2 interpolated the bands from 13200 irreducible k-points. The sums over the Fermi surface are at 300 K, without spin–orbit coupling. The plasma frequency is Drude's, unscreened. All electrons are taken to have one mean free path λ, which isn't calculated. Correlations that make electrons heavier are left out."], "values": {"plasma_frequency_eV": 4.92, "rms_fermi_velocity_1e5_m_per_s": 7.79, "resistivity_times_mean_free_path_1e-16_ohm_m2": 16.8, "lowest_plasma_frequency_eV": 4.65, "highest_plasma_frequency_eV": 5.22, "resistivity_times_mean_free_path_along_best_axis_1e-16_ohm_m2": 15.3, "resistivity_times_mean_free_path_along_worst_axis_1e-16_ohm_m2": 19.0}, "structure": {"cell": {"a": 10.907, "b": 12.183, "c": 6.093}, "sites": [["Sr", "8j", 0.2493, 0.3745, 0], ["Zn", "4a", 0, 0, 0.25], ["Zn", "8j", 0.1329, 0.6243, 0], ["Ga", "4b", 0.5, 0, 0.25], ["Ga", "8g", 0, 0.2484, 0.25], ["Ga", "8j", 0.1356, 0.1238, 0]], "relaxed_in": "r²SCAN", "starting_structure": "a calculated one from the Alexandria database"}, "ground_state": {"method": "r²SCAN", "program": "dft", "energy_above_hull_meV_per_atom": 5, "magnetic_order": "none"}, "notes_on_the_results": {"notes": ["The plasma frequency is 5.22 eV along b, 4.87 along c and 4.65 along a, with a root mean square of 4.92. On their own k-mesh, these sums have 0.31 states per eV and atom at the Fermi level.", "The resistivity times λ is 15.3 × 10⁻¹⁶ Ω m² along b, 16.7 along c and 19.0 along a, with a harmonic mean of 16.8."]}, "run_times": {"this_property": ["r²SCAN single point with band energies, 22 runs (20 atoms, 144 k-points): from 21 s (bands at 51 k-points) to 4.1 min (bands at 1,650 k-points) on 16 vCPUs, summing to 43 min.", "BoltzTraP2, band interpolation and Boltzmann transport, 5 runs (20 atoms, 8 bands): from 5 s (51 irreducible k-points) to 18 s (1,718 irreducible k-points) on 4 vCPUs (AMD EPYC), summing to 45 s.", "BoltzTraP2, band interpolation and Boltzmann transport, 2 runs (20 atoms, 8 bands): 61 s (4,508 irreducible k-points) and 11 min (13,200 irreducible k-points) on 32 vCPUs.", "Together these used 18 vCPU-hours."]}}